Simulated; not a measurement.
{"property": "XPS core-level shifts at a defect", "host": "4H-SiC", "formula": "SiC", "space_group": "P6_3mc", "defect": "F on a site of C next to Ga on a site of Si", "symbol": "F_C–Ga_Si(+2)", "charge": 2, "series": ["Core-level shifts of Ga in 4H-SiC", "Core-level shifts of F in 4H-SiC", "Core-level shifts of the host's atoms around a guest on a site of C next to Ga on a site of Si in 4H-SiC"], "method": "Every value is calculated by DFT, and not measured, in the plane-wave PAW program VASP 6.6.1. The cell has 160 sites, on a lattice from r²SCAN in our DFT code, with one mean-value k-point, a cutoff of 410 eV, a finer grid for the density than usual and the PAW files C, F, Ga_d_GW and Si_GW. The start is the lowest state of this charge in an earlier search of many sites, shapes and spins, in r²SCAN and HSE06. Its relaxation is in the meta-GGA r²SCAN, as a closed shell. That state's bonds, charges and core levels are used to choose at most three atoms, within 5.5 Å of the defect. On that structure, r²SCAN, the screened hybrid HSE06 and the GGA PBEsol give each one's binding energy as the difference of two total energies (ΔSCF), without and with a whole core hole. Its electron leaves the cell, the valence electrons relax, and the atoms and the other core electrons are held. The hole has no spin, and there is no spin–orbit coupling. Such an energy holds a constant of the PAW file, so only its shift is given, from a reference in the same supercell. Our own code aligns each cell with the perfect one by its far atoms' core levels, and takes out the potential of a charged defect's images, as Kumagai and Oba's point charges (Phys. Rev. B 89, 195205) in the crystal's calculated static permittivity. Bader charges are from critic2, with the smooth valence density summed in the whole density's basins, so they can differ from all-electron ones. The warm-ups start from neutral atoms' density, which in a charged cell draws a harmless warning from VASP's mixer (BRMIX).", "definitions": "A positive shift is to a higher binding energy. It's that between two peaks of one sample, with one Fermi level, in the limit of few defects. A defect that moves the Fermi level also moves all the peaks together, which isn't counted. A charged defect's own potential is counted, with no screening by free carriers or by a nearby defect of the other sign. The initial-state part is from the Kohn–Sham core level in the ground state, and the screening part is the rest, which is negative where the electrons screen the hole better than at the reference. The final state is the one that an SCF with a closed shell reached, and there are no satellites, widths or intensities. Few atoms lie beside a dilute defect, so a shift doesn't show that its peak could be seen. A small v is a vacancy.", "lab_check": "This method missed its lab check, whose mark was a mean miss of 25%. On 36 shifts of a host's atom with one or two known bonds changed, r²SCAN's mean miss was 0.63 eV, or 56% of the measured shifts' mean size (59% in HSE06 and 52% in PBEsol). Of the 34 that were measured at 0.3 eV or more, it gave 33 the right sign and 1 almost no shift, but it gave the smaller shift of Si–H in silicon the wrong sign. All are lines of O, C, Si, Ge or As, so no metal's line was checked, and none was measured at a lone defect in a bulk crystal. They are of the same bond at a surface, at an interface or in a film, where its strain, screening and charge differ. Our shift was too large in 13 of the 14 where our defect was charged (mostly O–H), and too small in 15 of the 22 where it was neutral. On 6 shifts between two forms of a guest, mostly in heavily doped or implanted samples, r²SCAN's mean miss was 2.55 eV (89%), with every sign right. Most of that miss is from two shifts in SiO₂ between forms of opposite charge, which it made about 2.5 times too large.", "known_error": "In our tests in r²SCAN, a cell about twice as large moved 35 shifts at 16 charged defects by a mean 0.02 eV (1.5% of their mean size) and at most 0.08, and 12 shifts at 6 neutral ones by a mean 0.04 eV (6%) and at most 0.15, at a deep defect in silicon. A cutoff of 600 eV with harder PAW files for the light elements moved 20 shifts by a mean 0.01 eV (0.7%). Like atoms' core levels in the perfect cells differ by up to 0.04 eV, and mostly by under 0.01, so a shift of under 0.1 eV means little. Searching 61 defects again, with three times the random moves, found a lower state at 7 of their 183 stable charges (4%).", "lines": [{"line": "Ga 2p", "atom": "Ga1", "which": "the defect's own Ga", "neighbours_in_r²SCAN": "3 C at 1.93 to 1.94 Å and 1 F at 2.36 Å", "Bader_charge_in_r²SCAN_e": 1.26, "against": "the line of Ga_Si(-1) in the same crystal", "shift_eV": {"r²SCAN": 2.17, "HSE06": 2.2, "PBEsol": 2.06}, "agreement_between_methods": "The three methods agree on the sign. They span 0.14 eV, or 7% of their mean size.", "parts_in_r²SCAN_eV": {"initial_state": 2.07, "screening": 0.1}, "alignment_and_images_included_in_r²SCAN_eV": 0.98, "reference_sites_in_r²SCAN": [{"neighbours": "4 C at 2.00 to 2.01 Å", "Bader_charge_e": 1.25}]}, {"line": "F 1s", "atom": "F2", "which": "the defect's own F", "neighbours_in_r²SCAN": "2 Si at 1.88 to 2.06 Å and 1 Ga at 2.36 Å", "Bader_charge_in_r²SCAN_e": -0.93, "against": "the line of F_C(+1) in the same crystal", "shift_eV": {"r²SCAN": 0.57, "HSE06": 0.61, "PBEsol": 0.5}, "agreement_between_methods": "The three methods agree on the sign. They span 0.11 eV, or 20% of their mean size.", "parts_in_r²SCAN_eV": {"initial_state": 0.93, "screening": -0.36}, "alignment_and_images_included_in_r²SCAN_eV": 0.3, "reference_sites_in_r²SCAN": [{"neighbours": "2 Si at 1.79 to 1.80 Å", "Bader_charge_e": -0.99}]}, {"line": "C 1s", "atom": "C4", "which": "the C whose bonds the defect changes most, or one of several such, which is on or near a site of its own, 1.9 Å from the nearest part of the defect", "neighbours_in_r²SCAN": "3 Si at 1.85 to 1.88 Å and 1 Ga at 1.93 Å", "Bader_charge_in_r²SCAN_e": -2.49, "against": "the line of C on the same kind of site in the perfect crystal", "shift_eV": {"r²SCAN": 0.45, "HSE06": 0.44, "PBEsol": 0.47}, "shift_from_the_mean_line_of_all_its_sites_eV": {"r²SCAN": 0.47, "HSE06": 0.46, "PBEsol": 0.49}, "agreement_between_methods": "The three methods agree on the sign. They span 0.03 eV, or 7% of their mean size.", "parts_in_r²SCAN_eV": {"initial_state": 0.53, "screening": -0.08}, "alignment_and_images_included_in_r²SCAN_eV": 0.62, "reference_sites_in_r²SCAN": [{"share": 0.5, "neighbours": "4 Si at 1.88 to 1.90 Å", "Bader_charge_e": -2.77, "shift_from_the_mean_eV": -0.03}, {"is_this_atom's": true, "share": 0.5, "neighbours": "4 Si at 1.89 Å", "Bader_charge_e": -2.77, "shift_from_the_mean_eV": 0.03}]}], "structure_in_r²SCAN": {"shape": "One Ga lies on a 4-fold site of Si, with 3 C at 1.93 to 1.94 Å and 1 F at 2.36 Å. One F lies on a 4-fold site of C, with 2 Si at 1.88 to 2.06 Å and 1 Ga at 2.36 Å. Those two atoms are 2.36 Å apart. The site of Si that holds Ga is of kind 2 of 2, which has 4 C at 1.89 to 1.90 Å in the perfect crystal. The site of C that holds F is of kind 2 of 2, which has 4 Si at 1.89 Å in the perfect crystal.", "largest_force_eV_per_Å": 0.04, "triplet_above_the_closed_shell_at_this_structure_and_k_point_eV": 2.2, "nearest_and_most_shifted_atoms": {"columns": "atom, x, y and z (Å from the defect's middle), Bader charge (e), and initial-state shift (eV; C 1s, F 1s, Ga 2p and Si 2p) from its own site in the perfect crystal, or for one of the defect's own atoms from its reference", "rows": ["Ga1 -1.007 0.539 0.301 +1.26 +2.07", "F2 1.007 -0.538 -0.301 -0.93 +0.93", "Si3 2.472 0.489 0.283 +2.81 +1.84", "C4 -2.400 -0.549 -0.477 -2.49 +0.53", "C5 -0.762 2.290 -0.477 -2.50 +0.52", "C6 -0.769 0.401 2.218 -2.50 +0.50", "Si7 0.774 -2.493 0.302 +2.76 +1.85", "Si8 0.756 -0.476 -2.812 +2.71 +1.76", "C9 3.842 -0.489 -0.429 -2.77 +0.94", "Si10 -2.319 3.101 0.197 +2.76 +0.53", "Si11 -3.886 0.393 0.196 +2.76 +0.53", "C12 2.306 0.404 2.107 -2.77 +0.92", "C13 2.306 -3.139 -0.432 -2.77 +1.02", "Si14 -2.319 -0.490 2.757 +2.79 +0.47", "Si15 -0.769 2.190 2.757 +2.79 +0.46", "C16 0.767 -2.263 2.109 -2.76 +1.00", "C17 2.317 -1.378 -2.955 -2.77 +1.08", "C18 -0.773 -3.120 -0.433 -2.76 +1.12", "C19 0.757 1.322 -2.956 -2.78 +1.06", "C20 -0.801 -1.379 -2.953 -2.78 +1.09"]}, "references": {"F_C(+1)": "One F lies 0.86 Å from a 4-fold site of C, with 2 Si at 1.79 to 1.80 Å. The site of C that holds F is of kind 2 of 2, which has 4 Si at 1.89 Å in the perfect crystal.", "Ga_Si(-1)": "One Ga lies on a 4-fold site of Si, with 4 C at 2.00 to 2.01 Å. The site of Si that holds Ga is of kind 2 of 2, which has 4 C at 1.89 to 1.90 Å in the perfect crystal."}, "primitive_cell_Å": ["3.0779 0.0000 0.0000", "-1.5390 2.6655 0.0000", "0.0000 0.0000 10.0772"], "supercell_matrix": [[0, 4, 0], [2, -1, -1], [-5, -2, 0]], "nearest_image_Å": 12.3}, "run_times": ["r²SCAN relaxation in VASP, with core levels and a triplet's single point, 3 runs (160 atoms): 367 to 691 s each on 16 vCPUs (AMD EPYC).", "r²SCAN relaxation of the perfect cell in VASP, with core levels (160 atoms): 178 s on 16 vCPUs (AMD EPYC).", "r²SCAN single point in VASP, and its Bader charges in critic2, 4 runs (160 atoms): 277 to 500 s each on 16 vCPUs (AMD EPYC, Intel Xeon).", "r²SCAN single points without a core hole and with each, in VASP, from a semilocal warm-up, 4 runs (160 atoms): 229 to 703 s each on 16 vCPUs (AMD EPYC, Intel Xeon).", "HSE06 single point without a core hole, in VASP, from a semilocal warm-up, 4 runs (160 atoms): 517 to 788 s each on 16 vCPUs (AMD EPYC, Intel Xeon).", "HSE06 single point with a core hole, in VASP, from a semilocal warm-up, 7 runs (160 atoms): 405 to 668 s each on 16 vCPUs (AMD EPYC, Intel Xeon).", "PBEsol single points without a core hole and with each, in VASP, from a semilocal warm-up, 4 runs (160 atoms): 139 to 307 s each on 16 vCPUs (AMD EPYC, Intel Xeon).", "PBEsol single point without a core hole, in VASP, from a semilocal warm-up (160 atoms): 79 s on 16 vCPUs (AMD EPYC)."]}